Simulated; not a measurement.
{"formula": "BaS", "space_group": "Fm-3m", "property": "point defect", "of": {"defect": "Cl on S's site"}, "method": {"name": "HSE06 supercell at one k-point, with the atoms held where r²SCAN+rVV10 left them after a search in PBEsol, and corrected for its size", "program": "VASP 6.6.1, with our DFT code for the band gap and the permittivities, and pydefect 0.10.1 for the correction"}, "notes": ["Charges from +1 to −1 were calculated, in a supercell of 54 atoms whose images lie 13.6 Å apart. There, at one mean-value k-point, away from Γ, VASP relaxed nine defect structures with PBEsol, and then, with r²SCAN+rVV10, the best at each charge that the defect held. A relaxation stops, often at its first step in the second functional, once it is predicted to gain under 4 meV more in the first or 8 meV in the second, and that gain is counted. One that runs out of steps may have up to 50 meV left. The size correction (after Kumagai and Oba) uses a static permittivity of 12.7.", "Only the nearest neighbours are listed, so longer bonds may be left out.", "The remaining notes are on the crystal's structure and ground state.", "The gap in r²SCAN+rVV10 is typically 20 to 30% too narrow, by our tests."], "caution": "Some of these results are doubtful; see the notes after them.", "structure": {"cell": {"a": 6.392}, "sites": [["Ba", "4a", 0, 0, 0], ["S", "4b", 0.5, 0.5, 0.5]], "relaxed_in": "r²SCAN+rVV10", "starting_structure": "a measured one from the Crystallography Open Database"}, "values": {"host_band_gap_eV": 3.12, "stable_charges": [1, 0], "transition_levels": [{"charges": "+1/0", "above_valence_band_eV": 3.08, "below_conduction_band_eV": 0.04, "kind": "shallow donor"}]}, "ground_state": {"method": "r²SCAN+rVV10", "program": "our DFT code", "energy_above_hull_meV_per_atom": 0, "magnetic_order": "none"}, "notes_on_the_results": {"notes": ["VASP then ran HSE06 on two of the defect's structures and on the perfect cell, with the atoms held. Those are the states that were stable in r²SCAN or might become so, and the hybrid hasn't tested any other charge. The valence-band top is the perfect cell's highest level, moved by r²SCAN's step from its k-point to the true top, and the gap of 3.1 eV is HSE06's by our DFT code.", "As the Fermi level rises through the gap, the defect's charge goes from +1 to 0. (+1/0) is shallow: no deeper state of its electron was found, and a hydrogen-like model with a calculated band mass of 0.42 free-electron masses binds it by roughly 0.035 eV. No negative state was found to be stable in the gap.", "Counting from the valence-band top, the study from r²SCAN+rVV10's energies, in the same gap, has (+1/0) shallow, about 0.035 eV from the conduction-band bottom by a hydrogen-like model.", "At a charge of +1, it has 6 Ba at 3.30 Å, where S had 6 Ba at 3.20 Å.", "In HSE06 some of the charge is in a band at a charge of 0, so that state is left out.", "At a charge of −1 the extra electrons spread widely from each of the search's usual starting structures that settled in PBEsol, whose conduction band lies too low. So three distorted starting structures were relaxed again at a k-point where that band lies 0.26 eV higher. None gave a settled structure with those electrons localised in the gap. A DX centre isn't ruled out.", "These further numbers aren't settled. A state at a charge of 0 isn't counted, since some of the charge is in a band. If it is counted, then by HSE06's own states, at +1 and 0, (+1/0) lies 0.04 eV inside the conduction band. The energy of so spread an electron depends on the cell. At its one k-point, the perfect crystal's lowest empty level lies 0.27 eV above the conduction-band bottom, and the electron gains up to 0.07 eV by exchange with itself.", "A shallow level's depth isn't the hybrid's own, since the model takes its mass and permittivity from the study in r²SCAN. HSE06 often makes so wide a gap too narrow, by a few tenths of an eV or, in the widest, by over 2 eV, so levels may lie further from one edge or both than is given, and one just inside the true gap may be missed."], "on_the_method": {"known_error": "Twenty donors' levels were 0.13 eV from measured ones on average, but the eight deeper than 0.1 eV were 0.3 off and the worst 1.2."}}, "run_times": {"this_property": ["Our DFT code, r²SCAN single point, 2 runs (2 atoms): 4 s (5×5×5 k-mesh) and 4 s (8×8×8 k-mesh) on 4 vCPUs (AMD EPYC).", "Our DFT code, r²SCAN single point with band energies, 3 runs (2 atoms, 5×5×5 k-mesh): from 3 s (bands at 6 k-points) to 5 s (bands at 47 k-points) on 4 vCPUs (AMD EPYC), summing to 12 s.", "Our DFT code, HSE06 single point with band energies (2 atoms, 5×5×5 k-mesh, bands at 2 k-points): 10 s on 16 vCPUs (Intel Xeon).", "Our DFT code, r²SCAN single point with band energies (2 atoms, 7×7×7 k-mesh, bands at 4 k-points): 4 s on 4 vCPUs (Intel Xeon).", "Our DFT code, r²SCAN DFPT Γ-point phonons, permittivity and Born charges with their ground state (2 atoms, 6×6×6 k-mesh, further k-points of its own for the field's response): 11 s on 4 vCPUs (Intel Xeon).", "pydefect, finite-size charge corrections, 9 runs: 2 s each on 4 vCPUs (AMD EPYC), summing to 18 s.", "Its runs, timed or not, include those on the perfect crystal, and the semilocal search for the defect's structures."]}}